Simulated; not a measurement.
{"formula": "CaTa2O6", "space_group": "Pnma", "property": "the electronic and static permittivities, Born charges and optical vibrations at Γ", "method": {"name": "the dielectric response, starting from the crystal as relaxed in r²SCAN", "program": "our DFT code", "run_in": "r²SCAN", "as_run": ["Our DFT code calculated the response to a field and the vibrations at Γ by perturbation theory in r²SCAN, for the relaxed crystal."], "by_quantity": ["birefringence: r²SCAN, of the electrons alone, at long wavelengths; in size", "refractive index: r²SCAN, of the electrons alone, at long wavelengths"], "in_general": "Perturbation theory gives the electronic permittivity and, except in most magnets, the Born charges. Where it can't take the ground state's functional, another stands in. Harmonic vibrations give the ions' part. Against measurements, r²SCAN's electronic permittivity was typically 5% off (HSE06's 2%), at worst 31% high or 66% low, and the top frequency 3%. Across 120 crystals, r²SCAN's static permittivity was typically 4% off below 20, and 21% above. Our DFT code gives the electrons' response and force constants. A repeat uses VASP. Our own scripts take slopes where runs give only forces or Berry phases, impose symmetry and sum rules, find the modes, and apply Gonze and Lee's formulas."}, "notes": ["Our DFT code calculated the response to a field and the vibrations at Γ by perturbation theory in r²SCAN, for the relaxed crystal."], "values": {"electronic_permittivity": 4.56, "static_permittivity": 40.1, "refractive_index": 2.135, "birefringence": 0.182, "lowest_optical_vibration_at_Γ_in_cm⁻¹": 49, "highest_vibration_at_Γ_without_the_longitudinal_shift_in_cm⁻¹": 906, "highest_vibration_at_Γ_with_the_longitudinal_shift_in_cm⁻¹": 906}, "structure": {"cell": {"a": 11.093, "b": 7.505, "c": 5.363}, "sites": [["Ca", "4c", 0.0419, 0.25, 0.0416], ["Ta", "8d", 0.1411, 0.5056, 0.538], ["O", "4c", 0.1449, 0.25, 0.4479], ["O", "4c", 0.378, 0.25, 0.1631], ["O", "8d", 0.0241, 0.5406, 0.2712], ["O", "8d", 0.2122, 0.061, 0.8704]], "relaxed_in": "r²SCAN", "starting_structure": "a measured one from the Crystallography Open Database"}, "notes_on_the_results": {"notes": ["Electronic permittivity ε∞, with the ions held: 4.67 along a, 4.89 along b and 4.12 along c, with a mean of 4.56. Well below the gap and above the vibrations, the mean gives a refractive index of 2.135, and the birefringence is 0.182.", "Born charges in e, as means over directions: Ca +2.62 (principal values +2.29, +2.40 and +3.16), Ta +6.90 (principal values +5.35, +7.42 and +7.93), O1 −2.92 (principal values −5.94, −1.59 and −1.24), O2 −2.90 (principal values −5.62, −1.76 and −1.32), O3 −2.55 (principal values −3.76, −2.21 and −1.68), O4 −2.74 (principal values −5.27, −1.78 and −1.18).", "Static permittivity, with the ions free and the cell held: 42.0 along a, 62.5 along b and 15.7 along c, with a mean of 40.1. Of the 35.5 that the ions add to the mean, 11.4 comes from the vibration at 125 cm⁻¹ (kinetic energy 62% Ta and 28% O), 5.31 from that at 206 cm⁻¹ (56% O and 41% Ca) and 5.01 from that at 213 cm⁻¹ (69% O and 24% Ca). The lowest vibration that adds 0.1 or more is at 107 cm⁻¹ (64% Ta, 22% O and 14% Ca), and adds 4.07. The polar vibrations' mean frequency, weighted by what each adds and taken over inverse squares, is 156 cm⁻¹.", "Optical vibrations at Γ, without the longitudinal shift, run from 49 to 906 cm⁻¹, and number 105. The lowest one's kinetic energy is 93% Ta, and the highest one's 99% O. With the field that a long polar wave brings, the polar vibrations reach 894 cm⁻¹ at most, so the highest frequency is still the 906 of one that isn't polar."]}, "run_times": {"this_calculation": ["Our DFT code, r²SCAN DFPT Γ-point phonons, permittivity and Born charges with their ground state (36 atoms, 24 k-points, 128-point k-mesh for the field's response in a reduced basis): 25 min on 16 vCPUs (AMD EPYC)."]}}